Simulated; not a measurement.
{"formula": "Ca2IrAu3Ga4", "space_group": "P-4m2", "property": "Mössbauer parameters", "of": {"nucleus": "193Ir"}, "method": {"name": "r²SCAN", "program": "dft", "known_error": "These runs use's own PAW data, which differ from the ground state's."}, "notes": ["Spin–orbit coupling is left out, which can move the gradients at and beside Ir and Au. In our tests it moved some heavy elements' by next to nothing, and Bi's in Bi₂Se₃ by over half."], "values": {"sites": {"Ir": {"isomer_shift_mm_per_s": -0.56, "quadrupole_splitting_mm_per_s": -0.2, "Vzz_1e21_V_per_m2": -1.3, "asymmetry": 0, "Vzz_axis": "along c"}}}, "structure": {"cell": {"a": 4.153, "c": 11.213}, "sites": [["Ca", "2g", 0, 0.5, 0.2463], ["Ir", "1a", 0, 0, 0], ["Au", "1b", 0.5, 0.5, 0], ["Au", "2g", 0, 0.5, 0.6445], ["Ga", "1c", 0.5, 0.5, 0.5], ["Ga", "1d", 0, 0, 0.5], ["Ga", "2g", 0, 0.5, 0.8702]], "relaxed_in": "r²SCAN", "starting_structure": "a calculated one from the Alexandria database"}, "ground_state": {"method": "r²SCAN", "program": "dft", "energy_above_hull_meV_per_atom": 40, "magnetic_order": "none"}, "notes_on_the_results": {"notes": ["The parameters are for atoms at rest. Velocities are for the γ ray of 73 keV. The splitting has the sign of eQVzz, for the ground level's tabulated quadrupole moment Q of +751 mb (Stone, IAEA, INDC(NDS)-0833, 2021).", "At Ir, a coarser mesh of k-points changes the quadrupole splitting by 0.05 mm/s.", "By Löwdin's projections in the DFT code, Ir's d orbitals hold 8.16 electrons, and dxy + dx²−y² − (dxz + dyz)/2 − dz² is −0.11, with z along the axis of Vzz. These counts move charge from anions to cations, so they compare only between sites with like neighbours, and to about 0.03 electron. A positive imbalance makes Vzz more positive, but uneven p orbitals, which aren't counted, often outweigh it.", "The isomer shift is against Ir metal, from the density at the nucleus by a straight line that is fitted to the measured shifts of 7 sites. So few sites make the known error itself unsure, and five of them are complex ions, which we calculated in salts of our own choice."]}, "run_times": {"this_property": ["r²SCAN single point with electric field gradients (10 atoms, 1,960 k-points): 3.3 min on 4 vCPUs (Intel Xeon).", "r²SCAN single point with electric field gradients on a coarser k-mesh as a check (10 atoms, 968 k-points): 65 s on 4 vCPUs (Intel Xeon).", "r²SCAN single point (10 atoms, 432 k-points): 62 s on 4 vCPUs (Intel Xeon).", "Together these used 22 vCPU-minutes."]}}